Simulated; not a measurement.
{"formula": "RaCuSi2O6", "space_group": "I4/mmm", "property": "relaxed structure and formation energy", "method": {"name": "r²SCAN", "program": "dft", "known_error": "On oxides and halides in our tests, it missed measured formation enthalpies by 0.07 eV per atom and volumes by 1% on average."}, "notes": ["A learned potential took the relaxation's first steps, and DFT finished it. No distortion of lower symmetry was looked for, except any that an order of spins or orbitals brings, so the crystal may be unstable against one.", "The values with spin–orbit coupling rest on a further run, with no atom moved and the spins started along c. All the others leave it out.", "The hull is built from a list of measured and predicted phases of these elements, in the same method. Most of those were relaxed by a learned potential and then loosely by DFT, which in a few left the potential's cell as it was.", "In our tests the cohesive energies of 22 transition metals missed by 0.4 eV per atom on average, and a compound carries its elements' errors in proportion.", "A label such as O1 counts that element's sites, in the structure's order.", "The formation energy is relative to bcc Ra, fcc Cu, diamond Si and O₂ molecules.", "Nearly all the compounds of Ra from which the hull is built are copies of like elements' compounds, so a missing competing phase is likelier than usual.", "Radium has no stable isotope, so this crystal is radioactive.", "r²SCAN can choose the wrong magnetic order, or give one to a crystal that really has none."], "caution": "Some of these results are doubtful; see the notes after them.", "structure": {"cell": {"a": 7.148, "c": 11.243}, "sites": [["Ra", "4d", 0, 0.5, 0.25], ["Cu", "4e", 0, 0, 0.3802], ["Si", "8h", 0.2258, 0.2258, 0], ["O", "8i", 0.2632, 0, 0], ["O", "16m", 0.1914, 0.1914, 0.3778]], "relaxed_in": "r²SCAN", "before_relaxation": {"source": "a guess, made by putting other elements into another crystal's structure, with its cell estimated from like compounds, by learned potentials and a fit to DFT's volumes", "space_group": "I4/mmm", "cell": {"a": 7.181, "c": 11.255}, "sites": [["Ra", "4d", 0, 0.5, 0.25], ["Cu", "4e", 0, 0, 0.3792], ["Si", "8h", 0.2254, 0.2254, 0], ["O", "8i", 0.2647, 0, 0], ["O", "16m", 0.1936, 0.1936, 0.377]]}}, "values": {"formation_energy_eV_per_atom": -2.673, "energy_above_hull_meV_per_atom": 0, "cohesive_energy_eV_per_atom": 5.85, "band_gap_eV": 1.94, "gap_is_direct": false, "least_direct_gap_eV": 1.99, "density_g_per_cm3": 5.11, "volume_Å3_per_atom": 14.36, "magnetic_order": "antiferromagnetic", "kind_of_order_is_decided_in_this_method": true, "net_moment_μB_per_formula_unit": 0.0, "formation_energy_with_spin_orbit_eV_per_atom": -2.671, "band_gap_with_spin_orbit_eV": 1.93, "dimensions_of_bonding": 3, "is_polar": false, "nearest_neighbours_Å": {"Si–O": 1.61, "Cu–O": 1.93, "Ra–O": 2.97}, "neighbours": {"Ra": "12 O (8 at 2.97 and 4 at 3.28 Å)", "Cu": "4 O at 1.93 Å and 1 Cu at 2.69 Å [CuO₄ square]", "Si": "4 O (2 at 1.61 and 2 at 1.64 Å) [SiO₄ tetrahedron, angles 108 to 117°]", "O1": "2 Si at 1.64 Å (161° apart) and 2 Ra at 3.28 Å", "O2": "1 Si at 1.61 Å, 1 Cu at 1.93 Å (Si–O–Cu 121°) and 2 Ra at 2.97 Å"}, "shortest_distances_of_other_pairs_Å": {"Cu–Si": 3.08, "Si–Si": 3.23, "Ra–Si": 3.79, "Ra–Cu": 3.86}, "lowest_mixture_of_other_formulas": [{"formula": "RaSi2O5", "space_group": "Pnma", "share_of_atoms": 0.8, "formation_energy_eV_per_atom": -3.146, "structure_is_by_analogy": true}, {"formula": "CuO", "space_group": "C2/c", "share_of_atoms": 0.2, "formation_energy_eV_per_atom": -0.771, "structure_is_from": "the Materials Project"}], "energy_above_that_mixture_meV_per_atom": -2}, "notes_on_the_results": {"notes": ["Through its 12 O, Ra shares edges with 6 Ra, 4 Cu and 8 Si. Through its 4 O, Cu shares edges with 4 Ra, and corners with 4 Si. Through its 4 O, Si shares edges with 4 Ra, and corners with 2 Cu and 2 Si (Si–O–Si 161°).", "Another structure of this formula, one built by analogy with a form of BaCuSi₂O₆, in space group I4_1/acd, lies 2 meV per atom below the crystal, which counts as a tie, and has nearly the same volume.", "The band gap is indirect, from a point near k = (0.5, 0, 0) to the zone-boundary point k = (0, 0, 1). The least direct gap lies at the zone-boundary point k = (0.5, 0, 0.5). Here k is in the reciprocal axes of the conventional cell.", "Without a U, the gap in r²SCAN of a compound with moments on an open d shell can be several times too narrow."]}, "run_times": {"relaxation_and_ground_state": ["The learned potential PET-MAD, first guess at the structure, which DFT may not use (20 atoms): 23 s on 4 vCPUs (Intel Xeon).", "r²SCAN single point, 7 runs: from 13 s (20 atoms, 32 k-points, light settings) to 58 s (20 atoms, 32 k-points, spin-polarised) on 4 vCPUs (Intel Xeon), summing to 4.5 min.", "r²SCAN single point, 6 runs (spin-polarised): from 18 s to 34 s (both of those: 20 atoms, 128 k-points) on 16 vCPUs (Intel Xeon), summing to 2.6 min.", "r²SCAN relaxation (20 atoms, 32 k-points, spin-polarised, 7 steps): 40 s on 16 vCPUs (Intel Xeon).", "r²SCAN single point with band energies, 2 runs (20 atoms, 128 k-points, spin-polarised): 57 s (bands at 26 k-points) and 67 s (bands at 43 k-points) on 16 vCPUs (Intel Xeon).", "r²SCAN single point with band energies (20 atoms, 3×3×3 k-mesh, bands at 9 k-points, spin-polarised): 1.8 min on 4 vCPUs (Intel Xeon).", "r²SCAN+SOC single point with band energies (20 atoms, 3×3×3 k-mesh, bands at 9 k-points): 87 s on 16 vCPUs (Intel Xeon).", "Together these used 2.2 vCPU-hours."]}}